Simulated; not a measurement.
{"formula": "Ag3AuSeS", "space_group": "I2_13", "property": "band gap", "method": {"name": "HSE06, without phonons or spin–orbit coupling, but for the values that name the coupling", "program": "dft", "known_error": "In our tests on 80 compounds of Cu or Ag, HSE06 missed the measured gap by 0.35 eV on average, and was usually too narrow."}, "notes": ["The change that spin–orbit coupling makes to the gap is from HSE06 made self-consistent with it."], "structure": {"cell": {"a": 9.905}, "sites": [["Ag", "12b", 0.3694, 0, 0.25], ["Ag", "12b", 0.8633, 0, 0.25], ["Au", "8a", 0.1245, 0.1245, 0.1245], ["Se", "8a", 0.4808, 0.4808, 0.4808], ["S", "8a", 0.2622, 0.2622, 0.2622]], "relaxed_in": "r²SCAN", "starting_structure": "a calculated one from the Materials Project"}, "values": {"band_gap_eV": 1.01, "gap_type": "direct", "valence_top_at": "Γ", "conduction_bottom_at": "Γ", "least_direct_gap_eV": 1.01, "band_gap_with_spin_orbit_eV": 1.02, "least_direct_gap_with_spin_orbit_eV": 1.02}, "ground_state": {"method": "r²SCAN", "program": "dft", "energy_above_hull_meV_per_atom": 5, "band_gap_eV": 0.49, "band_gap_with_spin_orbit_eV": 0.51, "magnetic_order": "none"}, "run_times": {"this_property": ["HSE06 single point with band energies (24 atoms, 32 k-points, bands at 1 k-point): 39 s on 32 vCPUs (AMD EPYC).", "HSE06 single point (24 atoms, 2×2×2 k-mesh): 13 s on 16 vCPUs (AMD EPYC).", "HSE06+SOC single point (24 atoms, 2×2×2 k-mesh): 97 s on 32 vCPUs (AMD EPYC).", "Together these used 76 vCPU-minutes."]}}